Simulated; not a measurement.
{"material": "amorphous SiO₂/largely crystalline HfO₂ with an oxide layer of In, at 10.9×10¹⁴ cations/cm²", "family": "thinner and thicker dipole layers between amorphous silica and largely crystalline hafnia", "design": {"dopant": "In", "codopant": null, "share": 50, "cations": 12}, "added_cations_1e14_per_cm2": {"In": 10.88}, "method": "Learned potentials made this structure. NEP89 quenched the two films, and PET-MAD relaxed them, and then, with every mass set to 25 u, melted the middle of the stack at 5000 K, held it at 3200 K for 4.5 ps, cooled it to 1400 K in 9 ps and then to 100 K, and relaxed it. r²SCAN at 500 eV (PAW, Γ point, dipole correction) then relaxed it for up to 12 steps, towards 0.12 eV/Å. Atoms tagged 0 stayed where the potentials put them, and those tagged 2 moved as one body. The undoped stacks' and crystalline oxides' values were calculated beforehand in the DFT code, with the same PAW files. A threshold shift is the vacuum step of a blank, which is the same stack with a layer of HfO₂, less this stack's. The blank's layer has as many cations as this one. What HSE06 adds to the blank is taken from a blank with eight. No cell was tested for whether bonds still join the silica to the hafnia.", "check_against_measurements": "At this dose the method failed its check. With La, Al and Y, mean shifts from the blank were 0.37 V off, where predicting no shift gives 0.29, though the three came out in the measured order. From the stack with no layer, which wasn't the check's zero, they were 0.20 V off. The measured values were interpolated or scaled from other doses, and the other elements and quantities are unchecked at this one. No measured shift was compared for In.", "limits": "There is no silicon channel, gate metal or fixed charge, and the layer was put at the interface by hand. The potentials have no explicit long-range electrostatics. PET-MAD's energies favour large dipoles more than r²SCAN's do, so it probably exaggerates differences between layers. The slab's free faces can set its gap. The melt's height is fixed by an assumed volume for each oxide, which the added thickness mostly repeats.", "note": "This is one small glass. Its step scatters from glass to glass by 0.6 to 1.2 V, depending on the layer, so only the mean of many is a prediction. A state's shares are as the DFT code divides it among the atoms, and another division would give other shares.", "zero_of_the_shifts": "The blank only adds HfO₂ to HfO₂, which should shift nothing, yet its vacuum step lies 0.41 ± 0.05 V from that of the stack with no layer, for an unknown cause. So the zero of these shifts is unsure by about that much, and those from the blank were mostly more negative than the measured ones. This layer's mean shift is negative from the blank and positive from the stack with no layer, so the calculation doesn't show which way it moves a threshold.", "threshold_shift_of_all_cells_V": {"mean": -0.212, "standard_error": 0.07, "cells": 126, "mean_from_the_stack_with_no_layer": 0.197}, "r2SCAN": {"vacuum_step_hafnia_less_silica_eV": -2.131, "slab_gap_eV": 2.505, "highest_filled_state_shares": {"O": 0.96, "Si": 0.03, "Hf": 0.0, "In": 0.01}, "lowest_empty_state_shares": {"O": 0.56, "Si": 0.02, "Hf": 0.04, "In": 0.37}, "threshold_shift_V": 0.673, "largest_force_left_eV_per_angstrom": 0.093, "dopants": {"In": {"effective_coordination_number": 4.8, "oxygen_bond_angstrom": 2.126, "share_of_its_oxygens_on_Si": 0.48, "share_of_its_oxygens_on_Hf": 0.6}}, "Si_O_Si_bridges": 37, "oxygens_on_one_Si": 22, "O_O_bonds": 0}, "structure_from_the_learned_potentials": {"cell_angstrom": [10.5, 10.5, 30.0], "elements": "O O O O O O O O O Si O O Si Si O Si Si Si O O O O O O O Si O O O O O Si O O O O O O O O O O Si Si Si O Si O O O Si O O O Si Si O O Si Si Si O Si O Si Si O O Si O Si Si O Hf O O O O O O O Hf Hf O O O Hf Hf O Hf O O O Hf Hf O Hf O O O Hf O O O O O O Hf O O O O Hf O O Hf O Hf Hf O O O O Hf O Hf O O O O O Hf O Hf Hf O Hf Hf O Hf O Hf O O O O O O O O O In O O In In In In In O O O In O In In O In In O O In O O", "tags": "100100010010101110101101110110001101111000110010000000101110111110110000222121121221112121122211111112121211212221111122122112111222221221222122111111111111111111111111111111", "positions_angstrom": [[4.354, 3.053, 8.776], [7.977, 2.748, 6.677], [0.426, 9.484, 7.259], [3.668, 2.144, 16.3], [2.584, 2.646, 5.549], [4.185, 0.449, 6.01], [9.515, 9.741, 5.072], [1.514, 5.776, 9.598], [2.039, 4.202, 7.576], [7.746, 1.691, 7.872], [0.411, 1.961, 12.695], [6.371, 1.012, 7.415], [3.207, 1.853, 8.969], [0.568, 9.525, 5.633], [9.445, 8.413, 20.388], [5.104, 4.48, 9.198], [1.506, 5.896, 11.2], [9.56, 9.828, 8.047], [4.125, 8.765, 10.4], [1.297, 8.131, 5.135], [8.534, 6.226, 9.881], [4.16, 0.646, 9.461], [8.597, 4.931, 5.435], [8.928, 8.09, 11.701], [7.509, 1.882, 9.524], [2.517, 7.346, 14.614], [0.085, 3.268, 6.047], [5.952, 5.524, 13.799], [5.298, 4.827, 10.741], [8.351, 9.051, 7.291], [9.152, 0.88, 7.877], [5.559, 10.349, 6.668], [6.183, 4.049, 16.3], [0.479, 9.697, 12.025], [2.138, 6.81, 7.311], [2.218, 2.203, 10.188], [9.832, 9.37, 9.569], [6.18, 1.25, 11.858], [2.239, 4.574, 11.803], [9.245, 4.48, 8.019], [2.243, 1.184, 7.702], [7.773, 6.522, 7.386], [9.0, 6.494, 11.382], [4.862, 1.46, 12.756], [9.147, 3.828, 6.511], [1.614, 5.299, 5.252], [7.593, 3.362, 15.826], [8.038, 7.598, 5.05], [1.598, 0.23, 5.3], [6.657, 4.666, 8.646], [1.607, 3.85, 6.057], [4.051, 5.562, 8.569], [10.165, 6.702, 6.415], [6.602, 9.758, 5.528], [7.187, 0.756, 10.68], [1.216, 6.734, 5.976], [2.404, 3.138, 14.175], [3.355, 0.651, 12.488], [4.955, 9.742, 9.45], [2.69, 1.112, 6.132], [7.594, 5.458, 13.866], [2.361, 7.109, 11.749], [9.595, 9.474, 11.159], [2.999, 8.72, 13.846], [2.614, 3.27, 15.706], [8.066, 5.465, 8.567], [5.11, 0.913, 14.28], [6.483, 9.966, 10.016], [8.619, 6.443, 6.014], [5.19, 9.317, 7.9], [2.451, 5.576, 8.324], [8.099, 9.102, 5.679], [5.523, 3.936, 23.133], [4.054, 7.437, 24.52], [2.758, 2.19, 24.895], [1.425, 5.815, 21.343], [5.2, 9.186, 24.946], [1.407, 7.379, 19.217], [10.31, 4.095, 19.849], [8.053, 3.938, 22.943], [7.995, 3.928, 14.368], [6.64, 5.686, 23.424], [1.389, 2.19, 23.42], [9.343, 1.876, 21.169], [3.898, 5.452, 20.989], [6.798, 5.664, 21.341], [1.39, 9.188, 23.418], [6.938, 5.189, 17.96], [10.451, 2.186, 24.947], [6.153, 0.636, 20.136], [1.272, 0.256, 15.434], [2.759, 9.191, 24.893], [2.757, 5.693, 24.894], [4.053, 0.437, 24.523], [8.721, 3.619, 20.951], [3.947, 2.881, 20.375], [2.219, 4.038, 20.794], [6.727, 9.341, 21.213], [4.346, 10.392, 20.248], [0.633, 0.063, 19.514], [2.768, 7.298, 20.751], [2.803, 7.438, 22.936], [3.924, 7.441, 19.044], [5.198, 5.686, 24.946], [1.584, 2.182, 21.342], [8.008, 5.69, 24.9], [6.508, 2.311, 21.282], [9.498, 10.497, 20.582], [0.273, 3.939, 23.134], [8.099, 6.595, 18.9], [0.274, 7.439, 23.133], [10.452, 9.188, 24.946], [9.304, 7.438, 24.526], [1.925, 9.135, 21.301], [3.181, 7.338, 16.17], [10.401, 3.798, 17.856], [2.623, 1.439, 18.718], [3.907, 2.955, 18.251], [4.052, 3.936, 24.524], [8.054, 0.438, 22.941], [9.833, 1.72, 17.598], [8.01, 2.19, 24.901], [8.055, 7.437, 22.942], [2.156, 2.579, 12.153], [9.741, 8.727, 17.255], [6.641, 2.189, 23.426], [2.252, 4.283, 18.787], [8.545, 4.105, 16.982], [3.968, 10.037, 16.642], [2.803, 0.439, 22.937], [5.525, 0.439, 23.134], [9.306, 0.437, 24.524], [0.275, 0.438, 23.13], [1.389, 5.69, 23.42], [5.482, 4.196, 20.682], [5.2, 2.187, 24.95], [6.641, 9.188, 23.423], [2.494, 0.481, 20.605], [5.527, 7.437, 23.133], [9.303, 3.938, 24.527], [8.009, 9.191, 24.899], [9.998, 7.406, 18.678], [2.801, 3.939, 22.939], [10.451, 5.689, 24.948], [8.049, 0.268, 19.3], [0.931, 7.223, 14.689], [5.937, 6.697, 16.982], [10.473, 5.942, 11.672], [7.414, 3.92, 19.513], [3.334, 4.571, 16.461], [6.605, 9.742, 17.228], [9.617, 7.944, 15.243], [9.023, 9.922, 14.947], [7.489, 1.763, 15.964], [2.404, 6.18, 17.768], [7.578, 7.526, 20.792], [5.586, 0.908, 16.429], [8.518, 0.096, 17.086], [3.212, 0.057, 14.79], [5.139, 4.618, 18.727], [8.207, 6.532, 14.894], [3.387, 6.073, 14.033], [4.914, 8.448, 17.526], [8.035, 5.669, 12.348], [1.18, 0.791, 17.442], [4.285, 5.123, 12.395], [0.196, 5.795, 17.499], [4.857, 5.712, 15.538], [2.634, 9.129, 11.732], [1.25, 3.072, 16.559], [5.547, 1.73, 18.444], [10.345, 0.468, 13.826], [8.566, 0.223, 11.43], [4.315, 2.947, 12.527]]}, "structure_after_r2SCAN": {"cell_angstrom": [10.5, 10.5, 30.0], "elements": "O O O O O O O O O Si O O Si Si O Si Si Si O O O O O O O Si O O O O O Si O O O O O O O O O O Si Si Si O Si O O O Si O O O Si Si O O Si Si Si O Si O Si Si O O Si O Si Si O Hf O O O O O O O Hf Hf O O O Hf Hf O Hf O O O Hf Hf O Hf O O O Hf O O O O O O Hf O O O O Hf O O Hf O Hf Hf O O O O Hf O Hf O O O O O Hf O Hf Hf O Hf Hf O Hf O Hf O O O O O O O O O In O O In In In In In O O O In O In In O In In O O In O O", "tags": "100100010010101110101101110110001101111000110010000000101110111110110000222121121221112121122211111112121211212221111122122112111222221221222122111111111111111111111111111111", "positions_angstrom": [[4.355, 3.049, 8.761], [7.977, 2.748, 6.677], [0.426, 9.484, 7.259], [3.575, 2.145, 16.313], [2.584, 2.646, 5.549], [4.185, 0.449, 6.01], [9.515, 9.741, 5.072], [1.507, 5.77, 9.596], [2.039, 4.202, 7.576], [7.746, 1.691, 7.872], [0.38, 1.979, 12.671], [6.371, 1.012, 7.415], [3.209, 1.855, 8.96], [0.568, 9.525, 5.633], [9.347, 8.428, 20.376], [5.103, 4.475, 9.186], [1.483, 5.892, 11.194], [9.56, 9.828, 8.047], [4.106, 8.764, 10.397], [1.297, 8.131, 5.135], [8.517, 6.221, 9.891], [4.158, 0.648, 9.465], [8.597, 4.931, 5.435], [8.926, 8.084, 11.708], [7.497, 1.873, 9.528], [2.466, 7.346, 14.604], [0.085, 3.268, 6.047], [5.914, 5.532, 13.806], [5.283, 4.805, 10.738], [8.351, 9.051, 7.291], [9.152, 0.88, 7.877], [5.559, 10.349, 6.668], [6.102, 4.035, 16.307], [0.463, 9.709, 12.007], [2.138, 6.81, 7.311], [2.222, 2.211, 10.18], [9.813, 9.36, 9.568], [6.16, 1.247, 11.871], [2.226, 4.579, 11.804], [9.245, 4.48, 8.019], [2.243, 1.184, 7.702], [7.773, 6.522, 7.386], [8.984, 6.488, 11.388], [4.833, 1.46, 12.761], [9.147, 3.828, 6.511], [1.614, 5.299, 5.252], [7.522, 3.365, 15.834], [8.038, 7.598, 5.05], [1.598, 0.23, 5.3], [6.657, 4.666, 8.646], [1.607, 3.85, 6.057], [4.051, 5.562, 8.569], [10.165, 6.702, 6.415], [6.602, 9.758, 5.528], [7.167, 0.755, 10.686], [1.216, 6.734, 5.976], [2.361, 3.15, 14.167], [3.321, 0.662, 12.48], [4.946, 9.74, 9.447], [2.69, 1.112, 6.132], [7.554, 5.469, 13.879], [2.318, 7.119, 11.748], [9.574, 9.471, 11.153], [2.958, 8.717, 13.842], [2.541, 3.282, 15.698], [8.066, 5.465, 8.567], [5.056, 0.912, 14.289], [6.467, 9.961, 10.032], [8.619, 6.443, 6.014], [5.19, 9.317, 7.9], [2.451, 5.576, 8.324], [8.099, 9.102, 5.679], [5.426, 3.963, 23.15], [3.956, 7.464, 24.537], [2.661, 2.217, 24.912], [1.314, 5.84, 21.354], [5.103, 9.214, 24.963], [1.307, 7.386, 19.223], [10.215, 4.083, 19.855], [7.956, 3.965, 22.96], [7.943, 3.939, 14.388], [6.543, 5.714, 23.441], [1.292, 2.217, 23.437], [9.201, 1.88, 21.169], [3.787, 5.472, 20.996], [6.691, 5.691, 21.355], [1.293, 9.216, 23.435], [6.855, 5.181, 17.974], [10.354, 2.214, 24.964], [6.055, 0.656, 20.157], [1.202, 0.291, 15.408], [2.662, 9.218, 24.91], [2.66, 5.72, 24.911], [3.956, 0.464, 24.54], [8.63, 3.64, 20.964], [3.84, 2.906, 20.386], [2.109, 4.062, 20.802], [6.638, 9.364, 21.222], [4.243, 10.426, 20.274], [0.54, 0.069, 19.509], [2.663, 7.325, 20.757], [2.706, 7.466, 22.953], [3.826, 7.465, 19.044], [5.101, 5.713, 24.963], [1.478, 2.204, 21.356], [7.911, 5.716, 24.916], [6.389, 2.325, 21.3], [9.392, 10.511, 20.55], [0.176, 3.966, 23.151], [8.026, 6.578, 18.912], [0.177, 7.466, 23.15], [10.355, 9.215, 24.963], [9.207, 7.465, 24.543], [1.822, 9.157, 21.316], [3.114, 7.343, 16.169], [10.332, 3.797, 17.855], [2.516, 1.465, 18.735], [3.817, 2.968, 18.256], [3.955, 3.963, 24.541], [7.956, 0.465, 22.958], [9.766, 1.716, 17.589], [7.912, 2.217, 24.918], [7.958, 7.464, 22.958], [2.132, 2.583, 12.139], [9.668, 8.744, 17.243], [6.544, 2.216, 23.443], [2.151, 4.297, 18.789], [8.459, 4.093, 17.007], [3.874, 10.047, 16.652], [2.706, 0.466, 22.954], [5.428, 0.466, 23.151], [9.209, 0.464, 24.541], [0.178, 0.465, 23.147], [1.291, 5.717, 23.437], [5.372, 4.213, 20.704], [5.103, 2.214, 24.967], [6.544, 9.215, 23.44], [2.388, 0.506, 20.618], [5.43, 7.464, 23.15], [9.206, 3.965, 24.544], [7.912, 9.218, 24.916], [9.906, 7.416, 18.658], [2.704, 3.966, 22.956], [10.353, 5.716, 24.965], [7.94, 0.273, 19.275], [0.878, 7.226, 14.693], [5.852, 6.691, 17.004], [10.452, 5.916, 11.668], [7.31, 3.936, 19.543], [3.267, 4.574, 16.47], [6.535, 9.726, 17.164], [9.564, 7.964, 15.213], [8.976, 9.938, 14.909], [7.42, 1.767, 15.963], [2.328, 6.194, 17.774], [7.494, 7.544, 20.798], [5.503, 0.914, 16.434], [8.442, 0.104, 17.057], [3.145, 0.059, 14.78], [5.047, 4.622, 18.74], [8.152, 6.539, 14.922], [3.338, 6.07, 14.036], [4.834, 8.455, 17.51], [8.018, 5.682, 12.372], [1.114, 0.783, 17.423], [4.268, 5.126, 12.386], [0.104, 5.797, 17.508], [4.797, 5.701, 15.539], [2.61, 9.132, 11.714], [1.17, 3.1, 16.539], [5.446, 1.716, 18.455], [10.287, 0.481, 13.779], [8.544, 0.215, 11.441], [4.294, 2.953, 12.548]]}, "run_times": ["melt and quench of 2 cells with the learned potential PET-MAD, 64 runs (174 atoms): 3,226 to 5,689 s each on 4 vCPUs (AMD EPYC, Intel Xeon).", "r²SCAN relaxation, 127 runs (174 atoms): 132 to 1,174 s each on 16 vCPUs (AMD EPYC, Intel Xeon).", "HSE06 single point, 4 runs (174 atoms): 539 to 1,012 s each on 16 vCPUs (AMD EPYC, Intel Xeon)."]}